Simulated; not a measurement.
{"formula": "Cs4Rb3KBr8", "space_group": "R-3m", "property": "band gap", "method": {"name": "HSE06, without phonons or spin–orbit coupling, but for the values that name the coupling", "program": "dft"}, "notes": ["Whether the gap is direct is left open, since the calculated cell is nearly 4 copies of a smaller one, whose bands it folds together.", "The change that spin–orbit coupling makes to the gap is from HSE06 made self-consistent with it."], "values": {"band_gap_eV": 5.53, "gap_type": null, "least_direct_gap_eV": null, "band_gap_with_spin_orbit_eV": 5.35}, "structure": {"cell": {"a": 9.854, "c": 24.42}, "sites": [["Cs", "3a", 0, 0, 0], ["Cs", "9e", 0.5, 0, 0], ["Rb", "9d", 0.5, 0, 0.5], ["K", "3b", 0, 0, 0.5], ["Br", "6c", 0, 0, 0.2446], ["Br", "18h", 0.1638, 0.8362, 0.5767]], "relaxed_in": "r²SCAN+rVV10", "starting_structure": "a calculated one from the Alexandria database"}, "ground_state": {"method": "r²SCAN+rVV10", "program": "dft", "energy_above_hull_meV_per_atom": 28, "band_gap_eV": 4.84, "magnetic_order": "none"}, "notes_on_the_results": {"on_the_method": {"known_error": "In our tests on ten ionic halides to which it gave 4 to 6 eV, HSE06 was 1.1 to 2.6 eV narrower than the measured band gap."}}, "run_times": {"this_property": ["HSE06 single point (16 atoms, 2×2×2 k-mesh): 8 s on 16 vCPUs (AMD EPYC).", "r²SCAN+SOC single point with band energies (16 atoms, 2×2×2 k-mesh, with a search for the band edges over many further k-points): 10 s on 16 vCPUs (AMD EPYC).", "HSE06 single point with band energies (16 atoms, 9 k-points, bands at 3 k-points): 39 s on 16 vCPUs (Intel Xeon).", "HSE06+SOC single point (16 atoms, 9 k-points): 36 s on 16 vCPUs (Intel Xeon).", "r²SCAN single point, 2 runs (16 atoms): 13 s (16 k-points) and 30 s (4×4×4 k-mesh) on 4 vCPUs (Intel Xeon).", "r²SCAN single point with band energies (16 atoms, 16 k-points, bands at 26 k-points): 8 s on 16 vCPUs (Intel Xeon).", "r²SCAN single point with band energies (16 atoms, 16 k-points, bands at 4 k-points): 16 s on 4 vCPUs (Intel Xeon).", "Together these used 31 vCPU-minutes."]}}